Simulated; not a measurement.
{"formula": "Al5Sb3Se3", "space_group": "Pmm2", "property": "band gap under pressure", "method": {"name": "r²SCAN+rVV10, from cells of slightly less and more volume with the shape and atoms relaxed, at 0 K", "program": "dft", "known_error": "In our tests of r²SCAN on nine mostly stiff crystals without moments, the gap's dE/d ln V was on average 1.0 eV from the measured one and its dE/dP 7 meV per GPa, though a soft crystal's error per GPa can be many times that."}, "notes": ["The slopes leave out spin–orbit coupling, which can change them.", "The remaining notes are on the crystal's structure and ground state.", "Without spin–orbit coupling, a narrow gap in r²SCAN+rVV10 of a compound of Sb, Te, Hg or Tl can be too wide as well as too narrow."], "caution": "Some of these results are doubtful; see the notes after them.", "structure": {"cell": {"a": 4.148, "b": 12.417, "c": 5.975}, "sites": [["Al", "1a", 0, 0, 0], ["Al", "2g", 0, 0.3501, 0.0463], ["Al", "2h", 0.5, 0.1816, 0.5038], ["Sb", "1c", 0.5, 0, 0.2687], ["Sb", "2g", 0, 0.1823, 0.7712], ["Se", "1b", 0, 0.5, 0.8143], ["Se", "2h", 0.5, 0.3457, 0.284]], "relaxed_in": "r²SCAN+rVV10", "starting_structure": "a calculated one from the Alexandria database"}, "values": {"gap_slope_with_pressure_meV_per_GPa": null, "gap_slope_with_log_volume_eV": null, "least_direct_gap_slope_with_log_volume_eV": null, "hydrostatic_bulk_modulus_GPa": 39.7}, "ground_state": {"method": "r²SCAN+rVV10", "program": "dft", "energy_above_hull_meV_per_atom": 48, "band_gap_eV": 1.07, "band_gap_with_spin_orbit_eV": 1.02, "magnetic_order": "none"}, "notes_on_the_results": {"notes": ["With 2% less and more volume (steps of 0.02 in ln V), and the shape and atoms relaxed, the pressure changes by +0.82 and −0.76 GPa, which is a bulk modulus of 39.7 GPa. Each 1% of volume changes a by 0.27%, b by 0.26% and c by 0.47%.", "The r²SCAN+rVV10 gap changes by −57 meV when squeezed and by +44 meV when stretched. Those make no single slope. The squeezed side alone gives a dE/d ln V of 2.85 eV and the stretched side 2.22, and neither counts as a result.", "The least direct gap changes by −57 meV when squeezed and by +44 meV when stretched. Those make no single slope. The squeezed side alone gives a dE/d ln V of 2.85 eV and the stretched side 2.22, and neither counts as a result."]}, "run_times": {"this_property": ["r²SCAN+rVV10 relaxation in a fixed cell, 8 runs (11 atoms, 150 k-points): from 15 s (1 step) to 32 s (5 steps) on 16 vCPUs (AMD EPYC), summing to 2.8 min.", "r²SCAN+rVV10 single point with band energies, 3 runs (11 atoms, 32 k-points, bands at 22 k-points): 16 to 18 s each on 4 vCPUs (AMD EPYC), summing to 50 s.", "Together these used 49 vCPU-minutes."]}}